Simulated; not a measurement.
{"formula": "ZrRh4Zn3", "space_group": "P4/mmm", "property": "optical response and colour of a metal", "method": {"name": "r²SCAN", "program": "dft", "known_error": "In our tests on 21 metals, its reflectance near 633 nm missed the measured one by 4 percentage points in the median, but by 19 to 28 in copper, TiN and AuAl₂, and in an earlier test by 38 in VN."}, "notes": ["The spectrum is that of independent particles, without local fields or spin–orbit coupling. The free electrons' damping isn't calculated, but taken as 0.1 eV. The transitions between bands are smeared by 0.1 eV, and their lifetimes, which would smooth peaks and dips, are left out.", "A reflectance is a flat surface's at normal incidence, and the colour is that of its mirror reflection in daylight. They and ε are means over polarisations. The film is free-standing and has that mean ε, and the sunlight is AM1.5G. The sphere is far smaller than the wavelength, and a value for a range is a mean over photon energy. The dip is the lowest clear local minimum from 390 to 750 nm, and its place is only rough.", "The lowest plasmon is taken as the first energy at which ε₁ rises through zero with an ε₂ under 2, or under 5 if that zero is sharp. The strongest peak of energy loss can lie far higher. Over 8 eV ε₁ often grazes zero, so the plasmon can be many eV wide, and another zero could have counted. Its energy hasn't been tested against measurement."], "values": {"unscreened_plasma_energy_of_free_electrons_eV": 4.48, "least_unscreened_plasma_energy_over_polarisations_eV": 4.35, "polarisation_of_plasmon_and_onset": "none, as they are those of the mean ε", "lowest_plasmon_eV": 13.68, "interband_onset_eV": null, "reflectance_percent": {"450 nm": 53, "550 nm": 54, "633 nm": 50, "650 nm": 50}, "permittivity_at_633_nm": {"ε1": 7.5, "ε2": 21}, "dip_in_reflectance": {"wavelength_nm": 490, "reflectance_percent": 50}, "interband_ε2": {"0.5 eV": 31, "0.75 eV": 32, "1 eV": 25, "1.25 eV": 22, "1.5 eV": 21, "2 eV": 21, "3 eV": 18, "5 eV": 9.1}, "colour_CIELAB": {"L*": 78, "a*": -1, "b*": 0, "C*": 1}, "sunlight_absorbed_by_an_opaque_piece_percent": 45, "daylight_through_a_10_nm_film_percent": 21, "width_of_hyperbolic_range_eV": 0.0, "absorption_of_a_small_sphere_in_water_um2_per_um3": {"400 to 700 nm": 12, "700 to 1350 nm": 5.7}, "mean_interband_ε2_from_800_to_2500_nm": 25}, "structure": {"cell": {"a": 4.313, "c": 6.137}, "sites": [["Zr", "1a", 0, 0, 0], ["Rh", "4i", 0, 0.5, 0.2619], ["Zn", "1b", 0, 0, 0.5], ["Zn", "1c", 0.5, 0.5, 0], ["Zn", "1d", 0.5, 0.5, 0.5]], "relaxed_in": "r²SCAN", "starting_structure": "a calculated one from the Open Quantum Materials Database"}, "ground_state": {"method": "r²SCAN", "program": "dft", "energy_above_hull_meV_per_atom": 0, "magnetic_order": "none"}, "notes_on_the_results": {"notes": ["The free electrons' plasma energy is 4.48 eV (4.5 across c and 4.4 along c). The mean ε₁ first rises through zero at 1.12 eV, but with an ε₂ of 23 that is too damped to count as a plasmon. The lowest zero that is sharp, or has little loss, is the plasmon at 13.68 eV.", "The mean ε₂ of the transitions between bands is already over 1 at 0.3 eV, the lowest energy that is looked at, so no onset is given. A clear window, in which it stays under 1 just above the plasmon, is looked for only where the plasmon lies under 5 eV.", "At 633 nm, depending on the polarisation, it reflects 52% across c and 47% along c, a contrast of 4 points by the unrounded values.", "The absorption of a small sphere of it in water has no strong, clear peak between 0.5 and 5 eV, but rises to 55 μm² per μm³ by 5 eV. The sphere's plasmon needs ε₁ near −3.5 and a small ε₂.", "From 2.69 eV to 3.06 eV, ε₁ is negative for one polarisation and positive for another, and that is the widest of several such stretches. But to count as hyperbolic it has to be larger in size than ε₂ in both, and no such range is 0.05 eV wide. Within that stretch it comes nearest at 2.79 eV, where ε is 3.2 + 18i across c and −4.6 + 25i along c."]}, "run_times": {"this_property": ["r²SCAN single point with independent-particle optics (8 atoms, 490 k-points, 245-point k-mesh for the optics, 120 bands, k·p interpolation between the k-points): 60 s on 4 vCPUs (AMD EPYC)."]}}